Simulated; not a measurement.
{"formula": "ZnCr2F12", "space_group": "P-1", "property": "band gap and magnetic moments under pressure", "method": {"name": "r²SCAN+U+rVV10 (U = 1 eV on Cr), from cells of slightly less and more volume with the shape and atoms relaxed, at 0 K", "program": "dft", "known_error": "In our tests of r²SCAN on nine mostly stiff crystals without moments, the gap's dE/d ln V was on average 1.0 eV from the measured one and its dE/dP 7 meV per GPa, though a soft crystal's error per GPa can be many times that, and those tests say nothing of a magnet's slopes."}, "notes": ["Its molecules, chains or layers are only weakly bound to one another, so the modulus, and any slope per GPa, is rough.", "The remaining notes are on the crystal's structure and ground state.", "In our tests on five chlorides and bromides, the gap in r²SCAN with a U was up to 1.5 eV too narrow. We have tested no fluoride, whose gap may be several eV too narrow.", "r²SCAN+U+rVV10 can choose the wrong magnetic order, or give one to a crystal that really has none."], "caution": "Some of these results are doubtful; see the notes after them.", "structure": {"cell": {"a": 4.799, "b": 5.157, "c": 8.349, "alpha": 105.43, "beta": 90.03, "gamma": 116.75}, "sites": [["Zn", "1a", 0, 0, 0], ["Cr", "2i", 0.2628, 0.4891, 0.7353], ["F", "2i", -0.0009, 0.2662, 0.8629], ["F", "2i", 0.0079, 0.7306, 0.4424], ["F", "2i", 0.0645, 0.7238, 0.7968], ["F", "2i", 0.4311, 0.2562, 0.7114], ["F", "2i", 0.4618, 0.2611, 0.0669], ["F", "2i", 0.5042, 0.7361, 0.6349]], "relaxed_in": "r²SCAN+U+rVV10 (U = 1 eV on Cr)", "starting_structure": "a calculated one from the Materials Project"}, "values": {"gap_slope_with_pressure_meV_per_GPa": -24.8, "gap_slope_with_log_volume_eV": 0.67, "least_direct_gap_slope_with_log_volume_eV": 0.91, "log_moment_slope_with_log_volume": 0.0, "hydrostatic_bulk_modulus_GPa": 27.2}, "ground_state": {"method": "r²SCAN+U+rVV10", "program": "dft", "energy_above_hull_meV_per_atom": 0, "band_gap_eV": 0.82, "magnetic_order": "ferromagnetic", "kind_of_order_is_decided_in_this_method": false}, "notes_on_the_results": {"notes": ["With 2% less and more volume (steps of 0.02 in ln V), and the shape and atoms relaxed, in the same magnetic order, the pressure changes by +0.60 and −0.49 GPa, which is a bulk modulus of 27.2 GPa. Each 1% of volume changes a by 0.42%, b by 0.20% and c by 0.42%, and the angles too.", "The r²SCAN+U+rVV10 gap changes by −14 meV when squeezed and by +13 meV when stretched, so dE/d ln V is 0.67 eV and dE/dP is −24.8 meV per GPa.", "The least direct gap changes by −18 meV when squeezed and by +18 meV when stretched, so its dE/d ln V is 0.91 eV and its dE/dP is −33.4 meV per GPa.", "The integral of the spin density's size, which is 0.17 μB per atom, changes by −0.01% when squeezed and by 0.00% when stretched, so d ln m/d ln V is 0.00. The net moment doesn't change.", "A slope of under 1 eV in the volume is within the method's error, so even its sign is unsure.", "The remaining notes are on the crystal's structure and ground state.", "The magnetic order is undecided, since the lowest states are too close to rank with confidence."]}, "run_times": {"this_property": ["r²SCAN+U+rVV10 relaxation in a fixed cell, 11 runs (15 atoms, 224 k-points, spin-polarised): from 38 s (2 steps) to 2.6 min (6 steps) on 16 vCPUs (AMD EPYC), summing to 15 min.", "r²SCAN+U+rVV10 single point with band energies, 3 runs (15 atoms, 224 k-points, bands at 90 k-points, spin-polarised): 20 to 27 s each on 16 vCPUs (AMD EPYC), summing to 70 s.", "Together these used 4.2 vCPU-hours."]}}